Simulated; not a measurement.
{"formula": "Ag3Zn8", "space_group": "C2/m", "property": "orbital make-up of the electronic states", "method": {"name": "r²SCAN, with Löwdin's projections of the states", "program": "our DFT code", "known_error": "In our tests on 61 crystals, our DFT code and VASP agreed within 0.05 eV on a centre and 1 point on a share nine times in ten, but another choice of orbitals often changes a share by 10 to 60% of itself, and typically moves a centre by 0.1 eV, or by 0.3 for an early metal's d and 0.7 for a metal's p."}, "notes": ["Our DFT code projects the states on free atoms' orbitals, made orthogonal by Löwdin's method, and our own script averages over energy, so counts and shares are approximate.", "A shell's centre is the mean energy of the middle 80% of its filled states, over all its element's atoms, and its marks are the means around their 10% and 90% points. Its count includes its share of the bonds, so a formally empty shell has one too.", "In our tests against measurement (in arXiv:1505.05245 and arXiv:2007.11150), r²SCAN put the d states of Zn and Cd 1.6 to 3.2 eV too high.", "Energies are from the Fermi level, and states are counted down to −12 eV, or −17 for Zn 3d. A shell may have gaps between its marks, so its centre is a mean and needn't be a level. Weight in a distant band can pull a mark far out, and the centre too.", "Densities of states are of both spins, and are converged to about 5%, except beside narrow peaks and in dips. Those at the Fermi level are averaged over about 0.1 eV, so beside a steep edge they take in its tail."], "caution": "Some of these results are doubtful; see the notes after them.", "structure": {"cell": {"a": 8.761, "b": 3.87, "c": 9.947, "beta": 104.67}, "sites": [["Ag", "2a", 0, 0, 0], ["Ag", "4i", 0.0918, 0, 0.6416], ["Zn", "4i", 0.1838, 0, 0.2727], ["Zn", "4i", 0.2733, 0, 0.9113], ["Zn", "4i", 0.3613, 0, 0.5461], ["Zn", "4i", 0.4566, 0, 0.1821]], "relaxed_in": "r²SCAN", "starting_structure": "a calculated one from the Alexandria database"}, "values": {"filled_shells": {"Ag 4d": {"electrons_per_atom": 9.8, "centre_eV": -5.82, "lower_mark_eV": -7.4, "upper_mark_eV": -4.8}, "Zn 3d": {"electrons_per_atom": 10.0, "centre_eV": -8.06, "lower_mark_eV": -8.6, "upper_mark_eV": -7.4}}, "states_at_the_fermi_level_per_eV_per_atom": 0.21, "mean_states_per_eV_per_atom_in_ranges_from_the_fermi_level": {"−1.5 to 0 eV": 0.23, "−0.3 to 0 eV": 0.19, "0 to 0.3 eV": 0.26, "0 to 1.5 eV": 0.29}, "shares_at_the_fermi_level_percent": {"Ag 4d": 4, "Zn 3d": 1, "the rest": 94}, "states_at_the_fermi_level_per_eV_per_atom_of_its_element": {"Ag 4d": 0.033, "Zn 3d": 0.004}}, "ground_state": {"method": "r²SCAN", "program": "our DFT code", "energy_above_hull_meV_per_atom": 36, "magnetic_order": "none"}, "notes_on_the_results": {"notes": ["Within 1.5 eV of the Fermi level the density of states, per eV and atom and averaged over about 0.1 eV, is highest (0.30) at +0.70 eV. Within 1.5 eV of the Fermi level it is lowest (0.19) at −0.10 eV.", "The rest of the states lies in shells that aren't named, such as most elements' outer s, or in no orbital, as between the atoms. At the Fermi level it is so large that the named shells are a poor description. Most metals' empty p shells aren't projected on, so their neighbours' counts and shares take in part of that weight."]}, "run_times": {"this_property": ["Our DFT code, r²SCAN single point with density of states (11 atoms, 400 k-points, 2,527-point k-mesh for the density of states): 57 s on 16 vCPUs (AMD EPYC)."]}}